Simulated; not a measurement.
{"material": "amorphous As₃₉Ge₃₀Se₃₁", "nominal_atomic_percent": {"As": 39.0, "Ge": 30.0, "Se": 31.0}, "how_its_cells_were_made": "A learned potential (a NEP) cooled 6 melts of about 100 atoms (starting temperature 1200 K) at 0.7 K/ps, under 0.3 GPa, and another, PET-MAD, annealed them. VASP, in r²SCAN+rVV10 without spin, then relaxed each glass's atoms and volume at 0 K. The melts were cooled under a load, which was chosen to bring six trial glasses near their measured densities. So fast a quench leaves more disorder than a real glass has, and the composition may really crystallise or unmix.", "cell": "Number 4 of 6. One cell's values scatter about the glass's.", "atoms_in_the_cell": {"As": 40, "Ge": 31, "Se": 32}, "structure": {"method": "A learned potential's quench, last relaxed in r²SCAN+rVV10 by our DFT code.", "cubic_cell_side_angstrom": 13.942, "positions_angstrom": {"As": [[8.29, 10.45, 11.44], [13.3, 5.06, 5.66], [2.15, 0.99, 13.49], [3.79, 10.15, 4.35], [9.34, 9.88, 3.21], [3.62, 5.44, 10.12], [3.08, 12.65, 9.49], [1.78, 8.66, 4.49], [5.34, 12.79, 12.3], [0.7, 5.42, 7.73], [11.22, 0.99, 8.71], [12.57, 8.89, 6.94], [4.09, 7.01, 11.93], [7.64, 11.73, 3.12], [5.38, 12.05, 9.98], [11.73, 1.34, 5.1], [7.89, 12.37, 0.74], [3.03, 6.51, 4.31], [4.82, 6.31, 8.11], [5.12, 13.51, 2.48], [10.23, 12.01, 0.09], [3.61, 12.1, 1.23], [11.65, 5.09, 12.62], [4.7, 10.0, 2.05], [12.41, 11.6, 3.87], [7.01, 8.75, 10.21], [10.73, 10.36, 5.15], [6.59, 10.85, 13.22], [13.33, 11.59, 9.19], [1.26, 8.93, 2.08], [7.26, 1.76, 0.31], [0.41, 2.78, 13.52], [13.17, 13.32, 5.49], [10.51, 9.06, 8.35], [6.37, 4.13, 0.31], [4.66, 9.53, 10.7], [12.38, 0.8, 1.27], [12.51, 2.55, 7.21], [11.6, 10.26, 10.29], [11.89, 0.96, 11.09]], "Ge": [[6.97, 0.69, 11.96], [9.63, 2.82, 2.57], [5.35, 3.93, 10.97], [1.91, 0.24, 11.08], [1.63, 10.57, 10.14], [3.81, 0.17, 7.49], [0.43, 13.47, 0.6], [9.37, 3.07, 5.57], [13.59, 13.16, 11.07], [11.86, 12.87, 7.51], [12.95, 8.24, 10.76], [13.69, 6.2, 13.62], [8.74, 1.98, 9.27], [4.79, 2.57, 7.53], [13.91, 6.8, 2.09], [8.18, 8.28, 4.65], [5.14, 9.96, 6.5], [6.52, 7.01, 11.89], [2.92, 5.71, 6.64], [4.18, 8.67, 8.46], [13.7, 2.63, 11.14], [13.93, 7.64, 8.5], [10.88, 7.17, 11.54], [0.94, 5.28, 3.77], [13.01, 2.26, 3.16], [6.77, 5.05, 3.53], [6.27, 1.83, 5.53], [11.02, 12.93, 2.29], [4.17, 12.71, 4.54], [11.94, 7.1, 5.34], [9.37, 8.7, 12.79]], "Se": [[0.6, 8.19, 12.49], [7.36, 9.21, 6.71], [5.58, 12.46, 6.63], [8.62, 5.05, 2.13], [9.9, 6.9, 9.38], [12.73, 4.7, 10.5], [10.7, 4.09, 7.47], [1.5, 12.39, 2.43], [7.49, 4.93, 11.21], [3.38, 8.21, 1.19], [8.3, 1.14, 6.86], [6.21, 7.36, 3.67], [5.09, 3.86, 2.4], [1.84, 9.25, 8.03], [2.42, 13.9, 5.54], [9.83, 11.86, 6.89], [9.59, 2.1, 0.12], [7.6, 7.59, 0.01], [9.06, 13.67, 3.5], [1.63, 2.17, 9.73], [9.59, 6.64, 5.74], [5.98, 1.84, 10.02], [8.72, 13.78, 10.58], [7.03, 4.27, 5.79], [11.97, 7.85, 3.07], [1.69, 4.81, 13.31], [4.44, 3.18, 13.03], [13.62, 11.78, 13.01], [1.33, 2.98, 3.09], [11.75, 4.15, 2.6], [10.93, 9.69, 0.32], [3.13, 3.44, 5.96]]}}, "density": {"method": "The volume that VASP's r²SCAN+rVV10 gave after the learned potential's quench.", "known_error": "It was about 4% under the measured density in 32 chalcogenide glasses and films.", "g_per_cm3": 4.76}, "thermal_conductivity": {"method": "Calculated by the harmonic theory of Allen and Feldman, in r²SCAN+rVV10 without spin, by our plane-wave PAW DFT code. That relaxed the cell's atoms again at its volume, to 0.003 eV/Å, and found its force constants by perturbation theory, at 300 eV and Γ. They were interpolated to 4×4×4 wavevectors. The long-ranged forces of the Born charges are left out in this cell, where the filled and empty levels at that k-point, which may be a defect's, lie within 0.5 eV, and the levels there are smeared by 0.05 eV. A mode's diffusivity sums its couplings to the others by the heat flux, and we gave that sum's delta function a Gaussian's standard deviation of 0.44 meV, which is four spacings of the lower half of the modes. The modes have Bose–Einstein statistics, and the structure is frozen at every temperature. Anharmonicity, the long free paths of sound waves, any electrons' heat and a film's interfaces are left out.", "known_error": "It usually reads low, and it failed its check on changes. For about 35 chalcogenide glasses and films at room temperature, it gave a median of about 0.75 of the measured value, and 0.6 to 1.15 for eight in ten. Most bulk selenides read about 0.7, as did Ge₂Sb₂Te₅, the best-measured film, while one laboratory's films and two Te-rich glasses mostly read high. It followed the changes among bulk Ge–Ga–Se glasses, but among like tellurides it did worse than assuming none. Other temperatures are unchecked, and many such glasses soften or crystallise below 600 K.", "at_300_k_w_per_m_k": 0.19, "along_x_y_and_z_at_300_k_w_per_m_k": [0.171, 0.203, 0.196], "by_temperature_w_per_m_k": {"100 K": 0.168, "150 K": 0.18, "200 K": 0.186, "250 K": 0.188, "300 K": 0.19, "400 K": 0.191, "500 K": 0.192, "600 K": 0.193}}, "run_times": ["r²SCAN+rVV10 relaxation, perturbation theory and Allen–Feldman sums in our DFT code (103 atoms): 878 s on 16 vCPUs (AMD EPYC)."]}